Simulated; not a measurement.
{"formula": "MnGe", "space_group": "P6_3/mmc", "property": "electric field gradients and quadrupole couplings", "method": {"name": "r²SCAN", "program": "dft", "known_error": "In our tests on 74 crystals, none a known magnet or with a U, 83 quadrupole couplings lay typically 10% from the measured ones, but small ones can be far off, and in four salts with nearly degenerate d orbitals Fe's Mössbauer splittings were mostly 1.6 to 3 times too large."}, "notes": ["The gradients are for atoms at rest. Vzz is the tensor's principal value of largest size. A coupling is the size of eQVzz/h, for the isotope's tabulated quadrupole moment Q (Stone, IAEA, INDC(NDS)-0833, 2021).", "The gradients are those of the magnetic state, whose order, uneven filling of the orbitals or slight distortion can give a site a gradient or an asymmetry that the structure's symmetry forbids. Where it makes a site's atoms differ, the largest is given. An NQR line leaves out the hyperfine field of that order, which would split it.", "The remaining notes are on the crystal's structure and ground state.", "r²SCAN can give a metal moments that are too large, or that the real one lacks, and can choose the wrong order.", "r²SCAN's large moments on Mn made several metals' volumes over 5% too large in our tests."], "caution": "Some of these results are doubtful; see the notes after them.", "values": {"sites": {"Mn": {"Vzz_1e21_V_per_m2": -4.59, "asymmetry": 0.0, "Vzz_axis": "along c", "isotope": "55Mn", "quadrupole_coupling_size_MHz": 36.6, "highest_NQR_line_MHz": 11.0}, "Ge": {"Vzz_1e21_V_per_m2": -1.77, "asymmetry": 0.06, "isotope": "73Ge", "quadrupole_coupling_size_MHz": 8.41, "highest_NQR_line_MHz": 1.4}}}, "structure": {"cell": {"a": 3.59, "c": 5.834}, "sites": [["Mn", "2a", 0, 0, 0], ["Ge", "2c", "1/3", "2/3", 0.25]], "relaxed_in": "r²SCAN", "starting_structure": "a calculated one from the Open Quantum Materials Database"}, "ground_state": {"method": "r²SCAN", "program": "dft", "energy_above_hull_meV_per_atom": 30, "magnetic_order": "ferromagnetic"}, "notes_on_the_results": {"notes": ["By Löwdin's projections, Mn's d orbitals hold 5.66 electrons, and dxy + dx²−y² − (dxz + dyz)/2 − dz² is −0.07, with z along the axis of Vzz. These counts move charge from anions to cations, so they compare only between sites with like neighbours, and to about 0.03 electron. A positive imbalance makes Vzz more positive, but uneven p orbitals, which aren't counted, often outweigh it.", "At Ge, a coarser mesh of k-points may change the gradient by up to a quarter, or by 0.04 × 10²¹ V/m² where it is small.", "The remaining notes are on the crystal's structure and ground state.", "The crystal's relaxation began in space group Pnma with 8 atoms in the primitive cell, and ended within 0.03 Å of the higher symmetry of space group P6_3/mmc."]}, "run_times": {"this_property": ["r²SCAN single point with electric field gradients, 2 runs (8 atoms, spin-polarised): 67 s (1,456 k-points) and 78 s (2,880 k-points) on 16 vCPUs.", "r²SCAN single point (8 atoms, 686 k-points, spin-polarised): 29 s on 16 vCPUs (AMD EPYC).", "Together these used 46 vCPU-minutes."]}}